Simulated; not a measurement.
{"material": "amorphous Ge₀.₇B₀.₃O₁.₁₃N₀.₄₈ on 4H-SiC", "family": "amorphous insulators on GaN and silicon carbide", "design": {"channel": "4H-SiC", "host": "Ge", "guest": "B", "share": 0.3, "nitrogen": 0.3}, "what": "one periodic stack of amorphous Ge₀.₇B₀.₃O₁.₁₃N₀.₄₈ and 4H-SiC(0001), with two interfaces", "formula": "B14C120Ge33H24N26O60Si120", "method": "Quenched from the melt with the learned potential PET-MAD, and partly relaxed in r²SCAN with the channel's inner planes held. The barriers use this stack's line-up, HSE06 edges for the channel, and dielectric-dependent PBE0 edges for the vibrating glass. The channel is two mirrored halves, whose backs are capped with hydrogen and face each other across a gap.", "check_against_measurements": {"summary": "Barriers for holes were compared with 18 photoemission values from three groups, mostly of simple oxides on GaN. A change of insulator within one group's values was 0.63 eV off, against 1.03 eV for predicting no change, but among the metal oxides alone it was hardly better than predicting no change. Barriers for electrons failed the same check (1.6 eV off, no better than no change), and oxynitrides, the interface's own dipole and the other properties are unchecked.", "properties": {"barrier for holes": {"bar": "missed, with an error in a change of 0.63 eV, where 0.5 was allowed and predicting no change gives 1.03", "least_change_taken_as_resolved": "0.65 eV"}}, "failed": {"barrier for electrons": "an error in a change of 1.63 eV, against a bar of 0.50 and 1.60 for predicting no change"}}, "known_limit": "Against 12 measured cases on GaN and SiC, ten of this method's conduction edges were within about 0.8 eV, as often high as low. MgO's was about 3 eV too low, and that of an oxide of Al and Ti 1.5 eV too high. So a change in the barrier for electrons between insulators was no better than predicting none.", "caveats": ["By our own rule, a cell is partly crystallised if its cations' strongest Bragg peak is over half a perfect crystal's. Glassy ones have 0.15 to 0.4 of it, and some lie between.", "The hybrid's gaps of these glasses can miss those of real films by about 2 eV either way. Silica's is 9.9 eV against a measured 8.9 (Afanas'ev and Stesmans, 2000), and MgO's barriers on GaN are 2.3 eV for holes and 0.1 for electrons, against a measured 1.2 and 2.8 (Supardan and colleagues, 2019)."], "quench_ps": 13.8, "partly_crystallised": false, "strongest_bragg_peak_of_the_cations": 0.191, "barriers_ev": {"electrons": 0.107, "holes": 2.072}, "r2scan_gap_at_one_k_point_ev": 0.471, "largest_force_left_ev_angstrom": 0.076, "structure_from_learned_potential": {"lattice_angstrom": [[9.228, 5.328, 0.0], [-9.228, 5.328, 0.0], [0.0, 0.0, 47.67]], "sites_fractional": [["Si", 0.9963, 0.4954, 0.5758], ["Si", 0.16, 0.8269, 0.5751], ["Si", 0.9993, 0.9994, 0.5742], ["Si", 0.1722, 0.3385, 0.5748], ["Si", 0.3293, 0.6748, 0.5746], ["Si", 0.3316, 0.1691, 0.5771], ["Si", 0.5037, 0.5041, 0.5751], ["Si", 0.6625, 0.8314, 0.5749], ["Si", 0.5037, 0.0005, 0.5763], ["Si", 0.6687, 0.3321, 0.5755], ["Si", 0.8382, 0.6698, 0.574], ["Si", 0.8379, 0.162, 0.5764], ["C", 0.16, 0.662, 0.5611], ["C", 0.3326, 0.9997, 0.5643], ["C", 0.1672, 0.1681, 0.562], ["C", 0.337, 0.5069, 0.5622], ["C", 0.4999, 0.8347, 0.5609], ["C", 0.5005, 0.3333, 0.563], ["C", 0.6697, 0.6686, 0.562], ["C", 0.8318, 0.9971, 0.562], ["C", 0.6709, 0.1664, 0.5625], ["C", 0.833, 0.4996, 0.5618], ["C", 0.0018, 0.836, 0.5607], ["C", 0.0011, 0.3318, 0.5623], ["Si", 0.1651, 0.6653, 0.522], ["Si", 0.3333, 0.0002, 0.5233], ["Si", 0.167, 0.1668, 0.5223], ["Si", 0.334, 0.5015, 0.5224], ["Si", 0.5, 0.8337, 0.522], ["Si", 0.4999, 0.3329, 0.5227], ["Si", 0.667, 0.667, 0.5222], ["Si", 0.8326, 0.9998, 0.5222], ["Si", 0.6677, 0.1664, 0.5227], ["Si", 0.8333, 0.4997, 0.5222], ["Si", 0.0007, 0.834, 0.5217], ["Si", 0.9999, 0.3331, 0.5225], ["C", 0.1667, 0.5, 0.509], ["C", 0.3333, 0.8333, 0.509], ["C", 0.1667, 1.0, 0.509], ["C", 0.3333, 0.3333, 0.509], ["C", 0.5, 0.6667, 0.509], ["C", 0.5, 0.1667, 0.509], ["C", 0.6667, 0.5, 0.509], ["C", 0.8333, 0.8333, 0.509], ["C", 0.6667, 1.0, 0.509], ["C", 0.8333, 0.3333, 0.509], ["C", 0.0, 0.6667, 0.509], ["C", 0.0, 0.1667, 0.509], ["Si", 0.1667, 0.5, 0.4692], ["Si", 0.3333, 0.8333, 0.4692], ["Si", 0.1667, 1.0, 0.4692], ["Si", 0.3333, 0.3333, 0.4692], ["Si", 0.5, 0.6667, 0.4692], ["Si", 0.5, 0.1667, 0.4692], ["Si", 0.6667, 0.5, 0.4692], ["Si", 0.8333, 0.8333, 0.4692], ["Si", 0.6667, 1.0, 0.4692], ["Si", 0.8333, 0.3333, 0.4692], ["Si", 0.0, 0.6667, 0.4692], ["Si", 0.0, 0.1667, 0.4692], ["C", 0.1667, 0.6667, 0.456], ["C", 0.3333, 0.0, 0.456], ["C", 0.1667, 0.1667, 0.456], ["C", 0.3333, 0.5, 0.456], ["C", 0.5, 0.8333, 0.456], ["C", 0.5, 0.3333, 0.456], ["C", 0.6667, 0.6667, 0.456], ["C", 0.8333, 0.0, 0.456], ["C", 0.6667, 0.1667, 0.456], ["C", 0.8333, 0.5, 0.456], ["C", 0.0, 0.8333, 0.456], ["C", 0.0, 0.3333, 0.456], ["Si", 0.1667, 0.6667, 0.4164], ["Si", 0.3333, 0.0, 0.4164], ["Si", 0.1667, 0.1667, 0.4164], ["Si", 0.3333, 0.5, 0.4164], ["Si", 0.5, 0.8333, 0.4164], ["Si", 0.5, 0.3333, 0.4164], ["Si", 0.6667, 0.6667, 0.4164], ["Si", 0.8333, 0.0, 0.4164], ["Si", 0.6667, 0.1667, 0.4164], ["Si", 0.8333, 0.5, 0.4164], ["Si", 0.0, 0.8333, 0.4164], ["Si", 0.0, 0.3333, 0.4164], ["C", 1.0, 0.5, 0.4033], ["C", 0.1667, 0.8333, 0.4033], ["C", 0.0, 0.0, 0.4033], ["C", 0.1667, 0.3333, 0.4033], ["C", 0.3333, 0.6667, 0.4033], ["C", 0.3333, 0.1667, 0.4033], ["C", 0.5, 0.5, 0.4033], ["C", 0.6667, 0.8333, 0.4033], ["C", 0.5, 1.0, 0.4033], ["C", 0.6667, 0.3333, 0.4033], ["C", 0.8333, 0.6667, 0.4033], ["C", 0.8333, 0.1667, 0.4033], ["Si", 1.0, 0.5, 0.3636], ["Si", 0.1667, 0.8333, 0.3636], ["Si", 0.0, 0.0, 0.3636], ["Si", 0.1667, 0.3333, 0.3636], ["Si", 0.3333, 0.6667, 0.3636], ["Si", 0.3333, 0.1667, 0.3636], ["Si", 0.5, 0.5, 0.3636], ["Si", 0.6667, 0.8333, 0.3636], ["Si", 0.5, 1.0, 0.3636], ["Si", 0.6667, 0.3333, 0.3636], ["Si", 0.8333, 0.6667, 0.3636], ["Si", 0.8333, 0.1667, 0.3636], ["C", 0.1667, 0.6667, 0.3504], ["C", 0.3333, 0.0, 0.3504], ["C", 0.1667, 0.1667, 0.3504], ["C", 0.3333, 0.5, 0.3504], ["C", 0.5, 0.8333, 0.3504], ["C", 0.5, 0.3333, 0.3504], ["C", 0.6667, 0.6667, 0.3504], ["C", 0.8333, 0.0, 0.3504], ["C", 0.6667, 0.1667, 0.3504], ["C", 0.8333, 0.5, 0.3504], ["C", 0.0, 0.8333, 0.3504], ["C", 0.0, 0.3333, 0.3504], ["H", 0.1667, 0.6667, 0.3279], ["H", 0.3333, 0.0, 0.3279], ["H", 0.1667, 0.1667, 0.3279], ["H", 0.3333, 0.5, 0.3279], ["H", 0.5, 0.8333, 0.3279], ["H", 0.5, 0.3333, 0.3279], ["H", 0.6667, 0.6667, 0.3279], ["H", 0.8333, 0.0, 0.3279], ["H", 0.6667, 0.1667, 0.3279], ["H", 0.8333, 0.5, 0.3279], ["H", 0.0, 0.8333, 0.3279], ["H", 0.0, 0.3333, 0.3279], ["Si", 0.0133, 0.5097, 0.9997], ["Si", 0.1709, 0.8395, 0.0012], ["Si", 0.0025, 0.0002, 0.9998], ["Si", 0.1652, 0.3328, 0.0002], ["Si", 0.3378, 0.6773, 0.0012], ["Si", 0.3395, 0.174, 0.0013], ["Si", 0.4962, 0.4999, 0.0011], ["Si", 0.6718, 0.8347, 0.9963], ["Si", 0.5053, 0.0063, 0.0021], ["Si", 0.6694, 0.3381, 0.0012], ["Si", 0.8331, 0.6617, 0.002], ["Si", 0.8364, 0.1756, 0.9985], ["C", 0.1715, 0.6745, 0.0144], ["C", 0.3362, 0.005, 0.0143], ["C", 0.1687, 0.168, 0.0132], ["C", 0.3309, 0.5038, 0.0131], ["C", 0.5093, 0.8388, 0.0126], ["C", 0.5032, 0.3382, 0.0146], ["C", 0.6663, 0.6685, 0.0128], ["C", 0.8349, 0.0043, 0.011], ["C", 0.6713, 0.1721, 0.0136], ["C", 0.8402, 0.4999, 0.0137], ["C", 0.0008, 0.8335, 0.0136], ["C", 0.0022, 0.3377, 0.0129], ["Si", 0.167, 0.6678, 0.0534], ["Si", 0.3335, 0.0008, 0.0534], ["Si", 0.1667, 0.1666, 0.0528], ["Si", 0.3325, 0.5005, 0.0528], ["Si", 0.5027, 0.8341, 0.0526], ["Si", 0.5005, 0.3341, 0.0535], ["Si", 0.6663, 0.6676, 0.0525], ["Si", 0.8329, 0.0005, 0.0517], ["Si", 0.668, 0.1678, 0.053], ["Si", 0.8349, 0.4998, 0.0531], ["Si", 0.0003, 0.8335, 0.053], ["Si", 1.0, 0.3339, 0.0526], ["C", 0.1667, 0.5, 0.0659], ["C", 0.3333, 0.8333, 0.0659], ["C", 0.1667, 1.0, 0.0659], ["C", 0.3333, 0.3333, 0.0659], ["C", 0.5, 0.6667, 0.0659], ["C", 0.5, 0.1667, 0.0659], ["C", 0.6667, 0.5, 0.0659], ["C", 0.8333, 0.8333, 0.0659], ["C", 0.6667, 1.0, 0.0659], ["C", 0.8333, 0.3333, 0.0659], ["C", 0.0, 0.6667, 0.0659], ["C", 0.0, 0.1667, 0.0659], ["Si", 0.1667, 0.5, 0.1056], ["Si", 0.3333, 0.8333, 0.1056], ["Si", 0.1667, 1.0, 0.1056], ["Si", 0.3333, 0.3333, 0.1056], ["Si", 0.5, 0.6667, 0.1056], ["Si", 0.5, 0.1667, 0.1056], ["Si", 0.6667, 0.5, 0.1056], ["Si", 0.8333, 0.8333, 0.1056], ["Si", 0.6667, 1.0, 0.1056], ["Si", 0.8333, 0.3333, 0.1056], ["Si", 0.0, 0.6667, 0.1056], ["Si", 0.0, 0.1667, 0.1056], ["C", 0.1667, 0.6667, 0.1189], ["C", 0.3333, 0.0, 0.1189], ["C", 0.1667, 0.1667, 0.1189], ["C", 0.3333, 0.5, 0.1189], ["C", 0.5, 0.8333, 0.1189], ["C", 0.5, 0.3333, 0.1189], ["C", 0.6667, 0.6667, 0.1189], ["C", 0.8333, 0.0, 0.1189], ["C", 0.6667, 0.1667, 0.1189], ["C", 0.8333, 0.5, 0.1189], ["C", 0.0, 0.8333, 0.1189], ["C", 0.0, 0.3333, 0.1189], ["Si", 0.1667, 0.6667, 0.1585], ["Si", 0.3333, 0.0, 0.1585], ["Si", 0.1667, 0.1667, 0.1585], ["Si", 0.3333, 0.5, 0.1585], ["Si", 0.5, 0.8333, 0.1585], ["Si", 0.5, 0.3333, 0.1585], ["Si", 0.6667, 0.6667, 0.1585], ["Si", 0.8333, 0.0, 0.1585], ["Si", 0.6667, 0.1667, 0.1585], ["Si", 0.8333, 0.5, 0.1585], ["Si", 0.0, 0.8333, 0.1585], ["Si", 0.0, 0.3333, 0.1585], ["C", 1.0, 0.5, 0.1715], ["C", 0.1667, 0.8333, 0.1715], ["C", 0.0, 0.0, 0.1715], ["C", 0.1667, 0.3333, 0.1715], ["C", 0.3333, 0.6667, 0.1715], ["C", 0.3333, 0.1667, 0.1715], ["C", 0.5, 0.5, 0.1715], ["C", 0.6667, 0.8333, 0.1715], ["C", 0.5, 1.0, 0.1715], ["C", 0.6667, 0.3333, 0.1715], ["C", 0.8333, 0.6667, 0.1715], ["C", 0.8333, 0.1667, 0.1715], ["Si", 1.0, 0.5, 0.2113], ["Si", 0.1667, 0.8333, 0.2113], ["Si", 0.0, 0.0, 0.2113], ["Si", 0.1667, 0.3333, 0.2113], ["Si", 0.3333, 0.6667, 0.2113], ["Si", 0.3333, 0.1667, 0.2113], ["Si", 0.5, 0.5, 0.2113], ["Si", 0.6667, 0.8333, 0.2113], ["Si", 0.5, 1.0, 0.2113], ["Si", 0.6667, 0.3333, 0.2113], ["Si", 0.8333, 0.6667, 0.2113], ["Si", 0.8333, 0.1667, 0.2113], ["C", 0.1667, 0.6667, 0.2245], ["C", 0.3333, 0.0, 0.2245], ["C", 0.1667, 0.1667, 0.2245], ["C", 0.3333, 0.5, 0.2245], ["C", 0.5, 0.8333, 0.2245], ["C", 0.5, 0.3333, 0.2245], ["C", 0.6667, 0.6667, 0.2245], ["C", 0.8333, 0.0, 0.2245], ["C", 0.6667, 0.1667, 0.2245], ["C", 0.8333, 0.5, 0.2245], ["C", 0.0, 0.8333, 0.2245], ["C", 0.0, 0.3333, 0.2245], ["H", 0.1667, 0.6667, 0.2469], ["H", 0.3333, 0.0, 0.2469], ["H", 0.1667, 0.1667, 0.2469], ["H", 0.3333, 0.5, 0.2469], ["H", 0.5, 0.8333, 0.2469], ["H", 0.5, 0.3333, 0.2469], ["H", 0.6667, 0.6667, 0.2469], ["H", 0.8333, 0.0, 0.2469], ["H", 0.6667, 0.1667, 0.2469], ["H", 0.8333, 0.5, 0.2469], ["H", 0.0, 0.8333, 0.2469], ["H", 0.0, 0.3333, 0.2469], ["N", 0.1711, 0.6904, 0.9074], ["O", 0.2756, 0.2787, 0.9192], ["B", 0.8483, 0.0155, 0.6913], ["O", 0.3461, 0.7955, 0.8148], ["B", 0.3886, 0.8004, 0.8415], ["B", 0.3547, 0.5707, 0.8654], ["Ge", 0.3466, 0.0141, 0.9524], ["O", 0.8365, 0.1936, 0.9641], ["N", 0.0042, 0.6407, 0.7401], ["O", 0.5208, 0.9965, 0.6101], ["Ge", 0.2672, 0.2806, 0.6328], ["Ge", 0.9921, 0.9087, 0.8943], ["N", 0.1344, 0.4246, 0.7365], ["Ge", 0.8169, 0.7606, 0.6651], ["Ge", 0.8881, 0.5621, 0.7078], ["O", 0.3413, 0.4873, 0.7896], ["Ge", 0.2766, 0.8787, 0.8916], ["Ge", 0.5011, 0.272, 0.8204], ["O", 0.9277, 0.4527, 0.8691], ["Ge", 0.4248, 0.3397, 0.9425], ["N", 0.864, 0.938, 0.8148], ["Ge", 0.497, 0.8283, 0.6267], ["Ge", 0.8401, 0.2712, 0.9312], ["N", 0.9214, 0.7649, 0.918], ["Ge", 0.5978, 0.5719, 0.8931], ["Ge", 0.7924, 0.2447, 0.6947], ["N", 0.8508, 0.9519, 0.6646], ["N", 0.0094, 0.33, 0.9122], ["O", 0.4255, 0.7061, 0.8528], ["Ge", 0.9632, 0.7507, 0.7616], ["B", 0.3768, 0.521, 0.6684], ["O", 0.9973, 0.9789, 0.9658], ["O", 0.4623, 0.5891, 0.6934], ["N", 0.215, 0.4745, 0.6741], ["O", 0.3914, 0.3997, 0.6574], ["O", 0.1921, 0.8546, 0.9661], ["O", 0.7548, 0.981, 0.7651], ["Ge", 0.4931, 0.0304, 0.6735], ["B", 0.6215, 0.8154, 0.9326], ["O", 0.8485, 0.4379, 0.9247], ["O", 0.4516, 0.6323, 0.6445], ["O", 0.327, 0.1846, 0.6116], ["B", 0.2809, 0.7803, 0.7889], ["N", 0.8529, 0.1632, 0.6139], ["Ge", 0.2057, 0.6375, 0.943], ["O", 0.3689, 0.0753, 0.6703], ["O", 0.9768, 0.7764, 0.6512], ["O", 0.6692, 0.6219, 0.6479], ["O", 0.7962, 0.3775, 0.7175], ["O", 0.9892, 0.9908, 0.6086], ["N", 0.6274, 0.2541, 0.8473], ["N", 0.6893, 0.8209, 0.959], ["O", 0.0015, 0.5559, 0.6825], ["O", 0.6452, 0.8243, 0.6095], ["O", 0.5446, 0.8846, 0.927], ["Ge", 0.4929, 0.4898, 0.772], ["Ge", 0.591, 0.5624, 0.71], ["B", 0.933, 0.98, 0.8393], ["O", 0.8228, 0.6447, 0.7845], ["Ge", 0.1223, 0.3277, 0.7006], ["O", 0.2637, 0.7187, 0.711], ["Ge", 0.1891, 0.6278, 0.6785], ["O", 0.671, 0.1392, 0.916], ["B", 0.2875, 0.9982, 0.8004], ["N", 0.8311, 0.6512, 0.9668], ["O", 0.4674, 0.4784, 0.9675], ["N", 0.3552, 0.3285, 0.7526], ["O", 0.7157, 0.5554, 0.8691], ["N", 0.5929, 0.4406, 0.7999], ["O", 0.1078, 0.1787, 0.6525], ["B", 0.9883, 0.7545, 0.6233], ["O", 0.0563, 0.1041, 0.8499], ["O", 0.247, 0.667, 0.7723], ["Ge", 0.7767, 0.4445, 0.8551], ["O", 0.6834, 0.3253, 0.6098], ["O", 0.7196, 0.0402, 0.8656], ["N", 0.4053, 0.9218, 0.8606], ["O", 0.503, 0.3716, 0.712], ["N", 0.3208, 0.716, 0.6092], ["B", 0.545, 0.585, 0.6338], ["O", 0.145, 0.3073, 0.9666], ["Ge", 0.9222, 0.0259, 0.7828], ["N", 0.5869, 0.4489, 0.9212], ["Ge", 0.2083, 0.0848, 0.8493], ["O", 0.2066, 0.4987, 0.8672], ["N", 0.6104, 0.6417, 0.7467], ["O", 0.7606, 0.9091, 0.7102], ["Ge", 0.0786, 0.5004, 0.8899], ["N", 0.3533, 0.1763, 0.9648], ["O", 0.1856, 0.9782, 0.8195], ["B", 0.7511, 0.5291, 0.8017], ["O", 0.3456, 0.7138, 0.9678], ["N", 0.1275, 0.7908, 0.6108], ["O", 0.2438, 0.8834, 0.7814], ["O", 0.5365, 0.9033, 0.6607], ["O", 0.6206, 0.0974, 0.701], ["N", 0.4045, 0.0031, 0.9176], ["Ge", 0.9411, 0.0767, 0.6345], ["N", 0.9452, 0.9036, 0.7552], ["Ge", 0.7481, 0.4988, 0.9431], ["Ge", 0.5829, 0.0799, 0.8599], ["Ge", 0.2064, 0.3574, 0.7649], ["O", 0.0646, 0.2086, 0.7825], ["O", 0.4265, 0.112, 0.8], ["O", 0.1883, 0.3491, 0.6088], ["Ge", 0.7561, 0.92, 0.8849], ["O", 0.5131, 0.5088, 0.609], ["O", 0.8319, 0.5061, 0.821], ["O", 0.05, 0.5292, 0.9655], ["O", 0.9142, 0.022, 0.9062], ["Ge", 0.8637, 0.8169, 0.9486], ["N", 0.9235, 0.1795, 0.6976], ["O", 0.6663, 0.347, 0.9671], ["O", 0.7832, 0.3018, 0.6603], ["O", 0.2371, 0.7583, 0.6529], ["N", 0.644, 0.7563, 0.9056], ["O", 0.2353, 0.2538, 0.7076], ["Ge", 0.1635, 0.6089, 0.7392], ["O", 0.8636, 0.8707, 0.8626], ["O", 0.4312, 0.5111, 0.8762], ["N", 0.7863, 0.6554, 0.6994], ["O", 0.5015, 0.0207, 0.9682], ["O", 0.9798, 0.476, 0.6107], ["O", 0.8621, 0.687, 0.6079], ["B", 0.2225, 0.7493, 0.6241], ["Ge", 0.7486, 0.8413, 0.7441], ["Ge", 0.8294, 0.316, 0.6253], ["O", 0.366, 0.2509, 0.8446], ["B", 0.5471, 0.0108, 0.9227], ["O", 0.2757, 0.5314, 0.9284], ["Ge", 0.1632, 0.343, 0.9305], ["B", 0.3638, 0.3143, 0.7226], ["N", 0.1722, 0.9671, 0.8804]]}, "structure_after_r2scan": {"lattice_angstrom": [[9.228, 5.328, 0.0], [-9.228, 5.328, 0.0], [0.0, 0.0, 47.67]], "sites_fractional": [["Si", 0.9941, 0.4915, 0.5757], ["Si", 0.1595, 0.8242, 0.575], ["Si", 0.9976, 0.9961, 0.5737], ["Si", 0.171, 0.335, 0.5746], ["Si", 0.3282, 0.671, 0.5741], ["Si", 0.3298, 0.1653, 0.5765], ["Si", 0.5026, 0.5008, 0.5746], ["Si", 0.6614, 0.8283, 0.5744], ["Si", 0.5028, 0.9986, 0.5756], ["Si", 0.6672, 0.3294, 0.5752], ["Si", 0.8371, 0.667, 0.5737], ["Si", 0.8367, 0.1593, 0.5758], ["C", 0.1586, 0.6589, 0.5611], ["C", 0.3317, 0.9971, 0.564], ["C", 0.1655, 0.165, 0.5617], ["C", 0.3358, 0.5038, 0.5621], ["C", 0.4989, 0.8322, 0.5607], ["C", 0.4991, 0.3303, 0.5628], ["C", 0.6687, 0.666, 0.5617], ["C", 0.8303, 0.9942, 0.5617], ["C", 0.6697, 0.1644, 0.5622], ["C", 0.8316, 0.4971, 0.5617], ["C", 0.001, 0.8334, 0.5606], ["C", 0.0004, 0.3294, 0.5622], ["Si", 0.1646, 0.6645, 0.522], ["Si", 0.3329, 0.9995, 0.5231], ["Si", 0.1666, 0.1662, 0.5222], ["Si", 0.3338, 0.5011, 0.5223], ["Si", 0.4999, 0.8332, 0.5218], ["Si", 0.4998, 0.3325, 0.5226], ["Si", 0.667, 0.6667, 0.5221], ["Si", 0.8324, 0.9993, 0.522], ["Si", 0.6676, 0.1661, 0.5225], ["Si", 0.8332, 0.4994, 0.5222], ["Si", 0.0007, 0.8336, 0.5217], ["Si", 0.9999, 0.3327, 0.5224], ["C", 0.1667, 0.5, 0.509], ["C", 0.3333, 0.8333, 0.509], ["C", 0.1667, 1.0, 0.509], ["C", 0.3333, 0.3333, 0.509], ["C", 0.5, 0.6667, 0.509], ["C", 0.5, 0.1667, 0.509], ["C", 0.6667, 0.5, 0.509], ["C", 0.8333, 0.8333, 0.509], ["C", 0.6667, 1.0, 0.509], ["C", 0.8333, 0.3333, 0.509], ["C", 0.0, 0.6667, 0.509], ["C", 0.0, 0.1667, 0.509], ["Si", 0.1667, 0.5, 0.4692], ["Si", 0.3333, 0.8333, 0.4692], ["Si", 0.1667, 1.0, 0.4692], ["Si", 0.3333, 0.3333, 0.4692], ["Si", 0.5, 0.6667, 0.4692], ["Si", 0.5, 0.1667, 0.4692], ["Si", 0.6667, 0.5, 0.4692], ["Si", 0.8333, 0.8333, 0.4692], ["Si", 0.6667, 1.0, 0.4692], ["Si", 0.8333, 0.3333, 0.4692], ["Si", 0.0, 0.6667, 0.4692], ["Si", 0.0, 0.1667, 0.4692], ["C", 0.1667, 0.6667, 0.456], ["C", 0.3333, 0.0, 0.456], ["C", 0.1667, 0.1667, 0.456], ["C", 0.3333, 0.5, 0.456], ["C", 0.5, 0.8333, 0.456], ["C", 0.5, 0.3333, 0.456], ["C", 0.6667, 0.6667, 0.456], ["C", 0.8333, 0.0, 0.456], ["C", 0.6667, 0.1667, 0.456], ["C", 0.8333, 0.5, 0.456], ["C", 0.0, 0.8333, 0.456], ["C", 0.0, 0.3333, 0.456], ["Si", 0.1667, 0.6667, 0.4164], ["Si", 0.3333, 0.0, 0.4164], ["Si", 0.1667, 0.1667, 0.4164], ["Si", 0.3333, 0.5, 0.4164], ["Si", 0.5, 0.8333, 0.4164], ["Si", 0.5, 0.3333, 0.4164], ["Si", 0.6667, 0.6667, 0.4164], ["Si", 0.8333, 0.0, 0.4164], ["Si", 0.6667, 0.1667, 0.4164], ["Si", 0.8333, 0.5, 0.4164], ["Si", 0.0, 0.8333, 0.4164], ["Si", 0.0, 0.3333, 0.4164], ["C", 1.0, 0.5, 0.4033], ["C", 0.1667, 0.8333, 0.4033], ["C", 0.0, 0.0, 0.4033], ["C", 0.1667, 0.3333, 0.4033], ["C", 0.3333, 0.6667, 0.4033], ["C", 0.3333, 0.1667, 0.4033], ["C", 0.5, 0.5, 0.4033], ["C", 0.6667, 0.8333, 0.4033], ["C", 0.5, 1.0, 0.4033], ["C", 0.6667, 0.3333, 0.4033], ["C", 0.8333, 0.6667, 0.4033], ["C", 0.8333, 0.1667, 0.4033], ["Si", 1.0, 0.5, 0.3636], ["Si", 0.1667, 0.8333, 0.3636], ["Si", 0.0, 0.0, 0.3636], ["Si", 0.1667, 0.3333, 0.3636], ["Si", 0.3333, 0.6667, 0.3636], ["Si", 0.3333, 0.1667, 0.3636], ["Si", 0.5, 0.5, 0.3636], ["Si", 0.6667, 0.8333, 0.3636], ["Si", 0.5, 1.0, 0.3636], ["Si", 0.6667, 0.3333, 0.3636], ["Si", 0.8333, 0.6667, 0.3636], ["Si", 0.8333, 0.1667, 0.3636], ["C", 0.1667, 0.6667, 0.3504], ["C", 0.3333, 0.0, 0.3504], ["C", 0.1667, 0.1667, 0.3504], ["C", 0.3333, 0.5, 0.3504], ["C", 0.5, 0.8333, 0.3504], ["C", 0.5, 0.3333, 0.3504], ["C", 0.6667, 0.6667, 0.3504], ["C", 0.8333, 0.0, 0.3504], ["C", 0.6667, 0.1667, 0.3504], ["C", 0.8333, 0.5, 0.3504], ["C", 0.0, 0.8333, 0.3504], ["C", 0.0, 0.3333, 0.3504], ["H", 0.1667, 0.6667, 0.3279], ["H", 0.3333, 0.0, 0.3279], ["H", 0.1667, 0.1667, 0.3279], ["H", 0.3333, 0.5, 0.3279], ["H", 0.5, 0.8333, 0.3279], ["H", 0.5, 0.3333, 0.3279], ["H", 0.6667, 0.6667, 0.3279], ["H", 0.8333, 0.0, 0.3279], ["H", 0.6667, 0.1667, 0.3279], ["H", 0.8333, 0.5, 0.3279], ["H", 0.0, 0.8333, 0.3279], ["H", 0.0, 0.3333, 0.3279], ["Si", 0.009, 0.5069, 0.9996], ["Si", 0.1672, 0.8363, 0.001], ["Si", 0.9994, 0.9984, 0.9994], ["Si", 0.162, 0.331, 0.0001], ["Si", 0.3347, 0.6745, 0.0008], ["Si", 0.3359, 0.172, 0.0011], ["Si", 0.4929, 0.498, 0.0009], ["Si", 0.6684, 0.8325, 0.9962], ["Si", 0.5025, 0.0042, 0.0013], ["Si", 0.6666, 0.3356, 0.0011], ["Si", 0.8299, 0.6592, 0.0015], ["Si", 0.8329, 0.1728, 0.9981], ["C", 0.1685, 0.6719, 0.014], ["C", 0.3337, 0.0028, 0.0138], ["C", 0.1659, 0.1663, 0.0129], ["C", 0.3283, 0.5021, 0.0129], ["C", 0.5056, 0.837, 0.0122], ["C", 0.5007, 0.3364, 0.0142], ["C", 0.6638, 0.6665, 0.0125], ["C", 0.8327, 0.0028, 0.0107], ["C", 0.6681, 0.1695, 0.0132], ["C", 0.8371, 0.4981, 0.0135], ["C", 0.998, 0.8318, 0.0132], ["C", 0.9989, 0.3354, 0.0126], ["Si", 0.1665, 0.6673, 0.0532], ["Si", 0.3331, 0.0005, 0.0532], ["Si", 0.1662, 0.1662, 0.0527], ["Si", 0.332, 0.5003, 0.0527], ["Si", 0.5021, 0.8339, 0.0524], ["Si", 0.5001, 0.3338, 0.0533], ["Si", 0.6657, 0.6671, 0.0524], ["Si", 0.8326, 0.0003, 0.0517], ["Si", 0.6675, 0.1672, 0.0529], ["Si", 0.8344, 0.4994, 0.053], ["Si", 0.9998, 0.833, 0.0529], ["Si", 0.9992, 0.3335, 0.0525], ["C", 0.1667, 0.5, 0.0659], ["C", 0.3333, 0.8333, 0.0659], ["C", 0.1667, 1.0, 0.0659], ["C", 0.3333, 0.3333, 0.0659], ["C", 0.5, 0.6667, 0.0659], ["C", 0.5, 0.1667, 0.0659], ["C", 0.6667, 0.5, 0.0659], ["C", 0.8333, 0.8333, 0.0659], ["C", 0.6667, 1.0, 0.0659], ["C", 0.8333, 0.3333, 0.0659], ["C", 0.0, 0.6667, 0.0659], ["C", 0.0, 0.1667, 0.0659], ["Si", 0.1667, 0.5, 0.1056], ["Si", 0.3333, 0.8333, 0.1056], ["Si", 0.1667, 1.0, 0.1056], ["Si", 0.3333, 0.3333, 0.1056], ["Si", 0.5, 0.6667, 0.1056], ["Si", 0.5, 0.1667, 0.1056], ["Si", 0.6667, 0.5, 0.1056], ["Si", 0.8333, 0.8333, 0.1056], ["Si", 0.6667, 1.0, 0.1056], ["Si", 0.8333, 0.3333, 0.1056], ["Si", 0.0, 0.6667, 0.1056], ["Si", 0.0, 0.1667, 0.1056], ["C", 0.1667, 0.6667, 0.1189], ["C", 0.3333, 0.0, 0.1189], ["C", 0.1667, 0.1667, 0.1189], ["C", 0.3333, 0.5, 0.1189], ["C", 0.5, 0.8333, 0.1189], ["C", 0.5, 0.3333, 0.1189], ["C", 0.6667, 0.6667, 0.1189], ["C", 0.8333, 0.0, 0.1189], ["C", 0.6667, 0.1667, 0.1189], ["C", 0.8333, 0.5, 0.1189], ["C", 0.0, 0.8333, 0.1189], ["C", 0.0, 0.3333, 0.1189], ["Si", 0.1667, 0.6667, 0.1585], ["Si", 0.3333, 0.0, 0.1585], ["Si", 0.1667, 0.1667, 0.1585], ["Si", 0.3333, 0.5, 0.1585], ["Si", 0.5, 0.8333, 0.1585], ["Si", 0.5, 0.3333, 0.1585], ["Si", 0.6667, 0.6667, 0.1585], ["Si", 0.8333, 0.0, 0.1585], ["Si", 0.6667, 0.1667, 0.1585], ["Si", 0.8333, 0.5, 0.1585], ["Si", 0.0, 0.8333, 0.1585], ["Si", 0.0, 0.3333, 0.1585], ["C", 1.0, 0.5, 0.1715], ["C", 0.1667, 0.8333, 0.1715], ["C", 0.0, 0.0, 0.1715], ["C", 0.1667, 0.3333, 0.1715], ["C", 0.3333, 0.6667, 0.1715], ["C", 0.3333, 0.1667, 0.1715], ["C", 0.5, 0.5, 0.1715], ["C", 0.6667, 0.8333, 0.1715], ["C", 0.5, 1.0, 0.1715], ["C", 0.6667, 0.3333, 0.1715], ["C", 0.8333, 0.6667, 0.1715], ["C", 0.8333, 0.1667, 0.1715], ["Si", 1.0, 0.5, 0.2113], ["Si", 0.1667, 0.8333, 0.2113], ["Si", 0.0, 0.0, 0.2113], ["Si", 0.1667, 0.3333, 0.2113], ["Si", 0.3333, 0.6667, 0.2113], ["Si", 0.3333, 0.1667, 0.2113], ["Si", 0.5, 0.5, 0.2113], ["Si", 0.6667, 0.8333, 0.2113], ["Si", 0.5, 1.0, 0.2113], ["Si", 0.6667, 0.3333, 0.2113], ["Si", 0.8333, 0.6667, 0.2113], ["Si", 0.8333, 0.1667, 0.2113], ["C", 0.1667, 0.6667, 0.2245], ["C", 0.3333, 0.0, 0.2245], ["C", 0.1667, 0.1667, 0.2245], ["C", 0.3333, 0.5, 0.2245], ["C", 0.5, 0.8333, 0.2245], ["C", 0.5, 0.3333, 0.2245], ["C", 0.6667, 0.6667, 0.2245], ["C", 0.8333, 0.0, 0.2245], ["C", 0.6667, 0.1667, 0.2245], ["C", 0.8333, 0.5, 0.2245], ["C", 0.0, 0.8333, 0.2245], ["C", 0.0, 0.3333, 0.2245], ["H", 0.1667, 0.6667, 0.2469], ["H", 0.3333, 0.0, 0.2469], ["H", 0.1667, 0.1667, 0.2469], ["H", 0.3333, 0.5, 0.2469], ["H", 0.5, 0.8333, 0.2469], ["H", 0.5, 0.3333, 0.2469], ["H", 0.6667, 0.6667, 0.2469], ["H", 0.8333, 0.0, 0.2469], ["H", 0.6667, 0.1667, 0.2469], ["H", 0.8333, 0.5, 0.2469], ["H", 0.0, 0.8333, 0.2469], ["H", 0.0, 0.3333, 0.2469], ["N", 0.162, 0.6866, 0.9074], ["O", 0.2679, 0.2768, 0.919], ["B", 0.841, 0.9996, 0.6907], ["O", 0.3423, 0.7744, 0.8156], ["B", 0.3841, 0.7945, 0.8424], ["B", 0.3483, 0.5667, 0.8668], ["Ge", 0.3385, 0.0098, 0.9524], ["O", 0.827, 0.1854, 0.9632], ["N", 0.0103, 0.6341, 0.7369], ["O", 0.5206, 0.994, 0.6096], ["Ge", 0.26, 0.2677, 0.6322], ["Ge", 0.9803, 0.9044, 0.8929], ["N", 0.1285, 0.4083, 0.7356], ["Ge", 0.8128, 0.7488, 0.6652], ["Ge", 0.8866, 0.5457, 0.7062], ["O", 0.3264, 0.4666, 0.7888], ["Ge", 0.2635, 0.8725, 0.8911], ["Ge", 0.4945, 0.2675, 0.8219], ["O", 0.9316, 0.4632, 0.8677], ["Ge", 0.4163, 0.3358, 0.9426], ["N", 0.8511, 0.9031, 0.8123], ["Ge", 0.4959, 0.8273, 0.6258], ["Ge", 0.8301, 0.2653, 0.9308], ["N", 0.9152, 0.7648, 0.9173], ["Ge", 0.5887, 0.5661, 0.8938], ["Ge", 0.7836, 0.2273, 0.6948], ["N", 0.8447, 0.9388, 0.6639], ["N", 0.9982, 0.322, 0.9114], ["O", 0.4222, 0.7058, 0.856], ["Ge", 0.9491, 0.7266, 0.7585], ["B", 0.3737, 0.5035, 0.6676], ["O", 0.9933, 0.9766, 0.9652], ["O", 0.4587, 0.5705, 0.6928], ["N", 0.2114, 0.4574, 0.6732], ["O", 0.3855, 0.3813, 0.6569], ["O", 0.1863, 0.8486, 0.9656], ["O", 0.744, 0.9619, 0.7641], ["Ge", 0.4831, 0.0142, 0.6749], ["B", 0.6148, 0.8115, 0.9325], ["O", 0.8359, 0.4301, 0.9231], ["O", 0.4451, 0.6173, 0.6443], ["O", 0.3212, 0.1743, 0.6109], ["B", 0.2873, 0.7709, 0.7888], ["N", 0.8501, 0.1577, 0.6134], ["Ge", 0.1968, 0.6359, 0.9432], ["O", 0.3527, 0.0503, 0.6712], ["O", 0.9732, 0.7649, 0.6514], ["O", 0.6667, 0.6134, 0.6472], ["O", 0.7904, 0.3633, 0.7169], ["O", 0.9852, 0.9836, 0.608], ["N", 0.6214, 0.2542, 0.849], ["N", 0.6848, 0.8186, 0.9586], ["O", 0.9976, 0.5321, 0.6813], ["O", 0.6421, 0.8183, 0.6091], ["O", 0.5425, 0.8849, 0.9262], ["Ge", 0.4812, 0.4735, 0.7717], ["Ge", 0.5843, 0.5402, 0.7094], ["B", 0.9148, 0.9542, 0.837], ["O", 0.8084, 0.5959, 0.7783], ["Ge", 0.1159, 0.3097, 0.6995], ["O", 0.2659, 0.7017, 0.7101], ["Ge", 0.1872, 0.6112, 0.6777], ["O", 0.6583, 0.1359, 0.914], ["B", 0.3006, 0.9937, 0.7994], ["N", 0.827, 0.6478, 0.966], ["O", 0.4618, 0.4762, 0.9672], ["N", 0.3468, 0.3123, 0.7518], ["O", 0.7081, 0.5551, 0.8696], ["N", 0.5813, 0.4318, 0.8005], ["O", 0.1, 0.1679, 0.6518], ["B", 0.9867, 0.7477, 0.6233], ["O", 0.0392, 0.082, 0.8458], ["O", 0.2452, 0.6557, 0.772], ["Ge", 0.7711, 0.4448, 0.8562], ["O", 0.6804, 0.3198, 0.6095], ["O", 0.7007, 0.0235, 0.8631], ["N", 0.3935, 0.919, 0.8601], ["O", 0.4945, 0.3495, 0.7113], ["N", 0.3202, 0.713, 0.6088], ["B", 0.5433, 0.5798, 0.6331], ["O", 0.1405, 0.3043, 0.9665], ["Ge", 0.9116, 0.0008, 0.781], ["N", 0.579, 0.4418, 0.9213], ["Ge", 0.194, 0.0673, 0.8462], ["O", 0.1998, 0.4956, 0.8671], ["N", 0.5953, 0.6225, 0.7457], ["O", 0.7497, 0.8892, 0.7089], ["Ge", 0.0732, 0.4972, 0.8903], ["N", 0.3472, 0.1726, 0.9644], ["O", 0.1867, 0.9685, 0.8161], ["B", 0.7389, 0.5147, 0.8009], ["O", 0.341, 0.7074, 0.967], ["N", 0.1261, 0.785, 0.6108], ["O", 0.2726, 0.8856, 0.7803], ["O", 0.5348, 0.8964, 0.6601], ["O", 0.6119, 0.0808, 0.702], ["N", 0.3927, 0.996, 0.9173], ["Ge", 0.9332, 0.0662, 0.6338], ["N", 0.9297, 0.8791, 0.7532], ["Ge", 0.7408, 0.4928, 0.9433], ["Ge", 0.5726, 0.0799, 0.8631], ["Ge", 0.1948, 0.3364, 0.7639], ["O", 0.0522, 0.1834, 0.7804], ["O", 0.4367, 0.111, 0.8011], ["O", 0.1871, 0.3429, 0.6085], ["Ge", 0.7417, 0.9112, 0.8837], ["O", 0.5133, 0.5043, 0.6084], ["O", 0.8219, 0.5103, 0.8222], ["O", 0.0406, 0.5245, 0.9649], ["O", 0.9039, 0.0198, 0.9035], ["Ge", 0.8586, 0.8141, 0.9484], ["N", 0.9155, 0.1629, 0.6968], ["O", 0.6643, 0.3412, 0.9668], ["O", 0.7696, 0.2824, 0.6604], ["O", 0.2309, 0.7439, 0.653], ["N", 0.6346, 0.751, 0.9056], ["O", 0.2267, 0.234, 0.7072], ["Ge", 0.1638, 0.5954, 0.7386], ["O", 0.8453, 0.8567, 0.8617], ["O", 0.4227, 0.5025, 0.8765], ["N", 0.7803, 0.6353, 0.6987], ["O", 0.4965, 0.018, 0.9671], ["O", 0.9745, 0.4682, 0.6107], ["O", 0.8617, 0.6838, 0.6076], ["B", 0.2191, 0.7412, 0.624], ["Ge", 0.7316, 0.8205, 0.7429], ["Ge", 0.8234, 0.3074, 0.6254], ["O", 0.3484, 0.2377, 0.8436], ["B", 0.5364, 0.0063, 0.9227], ["O", 0.2596, 0.5256, 0.927], ["Ge", 0.1523, 0.3373, 0.9306], ["B", 0.3554, 0.2947, 0.722], ["N", 0.1553, 0.9525, 0.8777]]}, "definitions": "The barrier for holes is the channel's valence edge less the insulator's, and that for electrons is the insulator's conduction edge less the channel's. By our own rule, the glass's valence edge passes over one filled level for every 20 anions, which in oxides usually puts it 0.2 to 0.7 eV under the highest, and with nitrogen can put it further. Its conduction edge passes over up to as many empty levels that are spread over fewer than ten atoms.", "run_times": ["r²SCAN and HSE06 on the channel's crystal (8 atoms): 8 s on 16 vCPUs (Intel Xeon).", "melt, quench and vibrations of the glass with PET-MAD, 6 runs (123 atoms): 2,557 to 3,940 s each on 4 vCPUs (AMD EPYC).", "r²SCAN relaxation of the glass in the DFT code, 6 runs (123 atoms): 211 to 598 s each on 16 vCPUs (Intel Xeon).", "levels of the glass in the DFT code, once with HSE06 and twice with dielectric-dependent PBE0, 6 runs (123 atoms): 546 to 910 s each on 16 vCPUs (Intel Xeon).", "melt and quench of the insulator on the channel with PET-MAD, 10 runs (301 atoms): 1,029 to 2,739 s each on 16 vCPUs (AMD EPYC, Intel Xeon).", "r²SCAN relaxation of the stack in the DFT code, 10 runs (397 atoms): 210 to 754 s each on 16 vCPUs (Intel Xeon)."]}